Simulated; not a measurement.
{"formula": "VRuAs", "space_group": "F-43m", "property": "point defect", "of": {"defect": "P on As's site"}, "method": {"name": "HSE06 supercell at one k-point, with the atoms held where r²SCAN left them after a search in PBEsol, and corrected for its size", "program": "VASP 6.6.1, with our DFT code for the band gap and the permittivities, and pydefect 0.10.1 for the correction"}, "notes": ["VASP then ran HSE06 on one of the defect's structures and on the perfect cell, with the atoms held. Those are the states that were stable in r²SCAN or might become so, and the hybrid hasn't tested any other charge. The valence-band top is the perfect cell's highest level, moved by r²SCAN's step from its k-point to the true top, and the gap of 1.2 eV is HSE06's by our DFT code.", "An electron that might trap itself beside it wasn't sought. Only the nearest neighbours are listed, so longer bonds may be left out."], "caution": "The crystal's structure or ground state is in some doubt; see the notes after the results.", "values": {"host_band_gap_eV": 1.16, "stable_charges": [0], "transition_levels": []}, "structure": {"cell": {"a": 5.75}, "sites": [["V", "4a", 0, 0, 0], ["Ru", "4c", 0.25, 0.25, 0.25], ["As", "4b", 0.5, 0.5, 0.5]], "relaxed_in": "r²SCAN", "starting_structure": "a calculated one from the Open Quantum Materials Database"}, "ground_state": {"method": "r²SCAN", "program": "our DFT code", "energy_above_hull_meV_per_atom": 0, "magnetic_order": "none"}, "notes_on_the_results": {"notes": ["Charges from +2 to −2 were calculated, in a supercell of 48 atoms whose images lie 10.0 Å apart. There, at one mean-value k-point, away from Γ, VASP relaxed 16 defect structures with PBEsol, and then, with r²SCAN, the best at each charge that the defect held. A relaxation stops, often at its first step in the second functional, once it is predicted to gain under 4 meV more in the first or 8 meV in the second, and that gain is counted. One that runs out of steps may have up to 50 meV left. The size correction (after Kumagai and Oba) uses a static permittivity of 45.", "The defect is neutral at every Fermi level, with no level found in the gap. No positive state was found to be stable in the gap. No negative state was found to be stable in the gap.", "Counting from the valence-band top, the study from r²SCAN's energies, in the same gap, has no level in the gap.", "At a charge of 0, it has 4 Ru at 2.43 Å and 6 V at 2.85 Å, where As had 4 Ru at 2.49 Å and 6 V at 2.87 Å.", "The remaining notes are on the crystal's structure and ground state.", "Learned potentials relaxed some other structures of this formula and put them higher, and DFT didn't calculate them, so one may still be lower.", "In r²SCAN, a gap as narrow as this crystal's is often half the real one, or less."], "on_the_method": {"known_error": "This sort of defect wasn't checked systematically, but donors' levels deeper than 0.1 eV were 0.3 eV from measured ones on average, and anion vacancies' 0.5 eV."}}, "run_times": {"this_property": ["Our DFT code, r²SCAN single point (3 atoms, 6×6×6 k-mesh): 5 s on 4 vCPUs (AMD EPYC).", "Our DFT code, HSE06 single point with band energies (3 atoms, 7×7×7 k-mesh, bands at 7 k-points): 45 s on 16 vCPUs (AMD EPYC).", "Our DFT code, r²SCAN single point with band energies (3 atoms, 7×7×7 k-mesh, bands at 4 k-points): 5 s on 4 vCPUs (AMD EPYC).", "Our DFT code, r²SCAN DFPT Γ-point phonons, permittivity and Born charges with their ground state (3 atoms, 8×8×8 k-mesh, further k-points of its own for the field's response): 19 s on 4 vCPUs (AMD EPYC).", "pydefect, finite-size charge corrections, 13 runs: 2 to 3 s each on 4 vCPUs (AMD EPYC), summing to 32 s.", "Its runs, timed or not, include those on the perfect crystal, and the semilocal search for the defect's structures."]}}